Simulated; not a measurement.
{"formula": "RbYbSb", "space_group": "P4/nmm", "property": "vacancy", "of": {"defect": "Rb vacancy", "charge": 0}, "method": {"name": "r²SCAN+rVV10 supercell, relaxed in a fixed cell", "program": "dft", "known_error": "In 25 pure metals the vacancy's energy was 0.3 eV from the measured one on average and up to 1.1 eV off, and five vacancies other than O's in compounds with a gap were 0.2 to 1.1 eV too low; no alloy or metallic compound was checked, and of magnetic compounds only two oxides, whose O vacancies were 0.3 and 0.9 eV too high."}, "notes": ["It is in a supercell of 72 atoms that repeats every 10.5 Å.", "Without a U, a semilocal functional misjudges the 4f shell of Yb. So a vacancy that changes the number of 4f electrons may be 1 eV or more off, and in an oxide one that adds to them is probably too cheap.", "In the compound the chemical potential of Rb is at most its element's, and wherever it is lower, the vacancy costs less by as much.", "This functional tends to spread holes that may really be localised, with a distortion and a deep level, and no starting structure was made to localise a single one.", "Only the neutral defect was calculated, though in a crystal with a gap a charged one may cost less.", "The values leave out spin–orbit coupling.", "The remaining notes are on the crystal's structure and ground state.", "r²SCAN binds trivalent Yb too weakly, by about 0.6 eV for each Yb atom beyond its usual error, and divalent YbCl₂ by 0.4, in our tests against measurement.", "r²SCAN puts ytterbium's filled 4f states too high, so the real gap may be much wider than r²SCAN's.", "With spin–orbit coupling a gap in r²SCAN+rVV10 is usually too narrow, so it needn't be nearer the real one than the gap without."], "structure": {"origin_choice": 2, "cell": {"a": 5.262, "c": 8.531}, "sites": [["Rb", "2c", 0.25, 0.25, 0.3655], ["Yb", "2a", 0.75, 0.25, 0], ["Sb", "2c", 0.25, 0.25, 0.8019]], "relaxed_in": "r²SCAN+rVV10", "starting_structure": "a calculated one from the Open Quantum Materials Database"}, "values": {"formation_energy_with_its_atom_put_in_its_element_eV": 0.91, "the_same_with_no_atom_moved_eV": 1.12, "element_as": "bcc Rb (space group Im-3m)", "change_of_net_moment_muB": null}, "ground_state": {"method": "r²SCAN+rVV10", "program": "dft", "energy_above_hull_meV_per_atom": 0, "magnetic_order": "none"}, "notes_on_the_results": {"notes": ["Relaxing moves the nearest atoms: 5 Sb by 0.09 Å outwards on average; 4 Yb by 0.09 Å inwards; 4 Rb by 0.25 Å inwards.", "It has a moment of 0.27 μB. This cell's electrons don't divide between the spins in whole numbers, as a lone defect's would, so its moment is unsure. The crystal's gap in r²SCAN+rVV10 is 0.20 eV, and the vacancy leaves 0.8 holes in the valence band or near it.", "A learned potential (PET-OMat) gave DFT its first guess. It also pushed the atoms around this vacancy to look for other minima, and the lowest that it reached in that way led DFT to the same energy as another starting structure.", "The remaining notes are on the crystal's structure and ground state.", "Spin–orbit coupling takes the ground state's density of states at the Fermi level from 0.00 to 12.29 per eV per atom."]}, "run_times": {"this_property": ["The learned potential PET-OMat, relaxations of a supercell with a vacancy (71 atoms, 1 defect position): 57 s on 16 vCPUs (AMD EPYC).", "r²SCAN+rVV10 relaxation in a fixed cell, 5 runs (9 k-points): from 47 s (71 atoms, 4 steps) to 1.9 min (71 atoms, 6 steps) on 16 vCPUs, summing to 6.0 min.", "r²SCAN+rVV10 single point, 7 runs (71 atoms, spin-polarised): from 72 s to 2.6 min (both of those: 9 k-points) on 16 vCPUs, summing to 16 min.", "r²SCAN+rVV10 single point, 2 runs (6 atoms): 15 s (108 k-points) and 18 s (192 k-points) on 4 vCPUs (Intel Xeon).", "Together these used 6.1 vCPU-hours.", "Its runs, timed or not, include those on the perfect crystal, but not any shared ones behind its element's energy."]}}